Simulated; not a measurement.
{"material": "amorphous SiO₂/largely crystalline HfO₂ with an oxide layer of P", "family": "dipole layers between amorphous silica and largely crystalline hafnia", "design": {"dopant": "P", "codopant": null, "share": 50}, "added_cations_1e14_per_cm2": {"P": 7.26}, "method": "Learned potentials made this structure. NEP89 quenched the two films, and PET-MAD relaxed them, and then, with every mass set to 25 u, melted the middle of the stack at 5000 K, held it at 3200 K for 4.5 ps, cooled it to 1400 K in 9 ps and then to 100 K, and relaxed it. r²SCAN at 500 eV (PAW, Γ point, dipole correction) then relaxed it for up to 12 steps, towards 0.12 eV/Å. Atoms tagged 0 stayed where the potentials put them, and those tagged 2 moved as one body. The undoped stacks' and crystalline oxides' values were calculated beforehand in the DFT code, with the same PAW files. A threshold shift is the vacuum step of a blank, which is the same stack with a layer of HfO₂, less this stack's. In trials with P alone, no chain of bonds joined the silica to the hafnia in 3 of 16 cells. The shift of such a cell is that of two separate faces with the oxide between them, and not of a bonded gate stack.", "check_against_measurements": "This method missed its check: for six elements, differences between mean shifts were 0.32 V off, where 0.25 was allowed and predicting no change gives 0.44. That supports a large change's direction, and not its size. The other quantities are unchecked. No measured shift was compared for P.", "limits": "There is no silicon channel, gate metal or fixed charge, and the layer was put at the interface by hand. The potentials have no explicit long-range electrostatics. PET-MAD's energies favour large dipoles more than r²SCAN's do, so it probably exaggerates differences between layers. The slab's free faces can set its gap. The melt's height is fixed by an assumed volume for each oxide, which the added thickness mostly repeats.", "note": "This is one small glass. Its step scatters from glass to glass by 0.6 to 1.2 V, depending on the layer, so only the mean of many is a prediction. A state's shares are as the DFT code divides it among the atoms, and another division would give other shares.", "zero_of_the_shifts": "The blank only adds HfO₂ to HfO₂, which should shift nothing, yet its vacuum step lies 0.26 ± 0.05 V from that of the stack with no layer, for an unknown cause. So the zero of these shifts is unsure by about that much, and those from the blank were mostly more negative than the measured ones.", "threshold_shift_of_all_cells_V": {"mean": -0.386, "standard_error": 0.126, "cells": 123, "mean_from_the_stack_with_no_layer": -0.117}, "r2SCAN": {"vacuum_step_hafnia_less_silica_eV": 0.292, "slab_gap_eV": 3.88, "highest_filled_state_shares": {"Si": 0.0, "O": 0.94, "Hf": 0.06, "P": 0.0}, "lowest_empty_state_shares": {"Si": 0.25, "O": 0.73, "Hf": 0.0, "P": 0.02}, "threshold_shift_V": -1.665, "largest_force_left_eV_per_angstrom": 0.117, "dopants": {"P": {"effective_coordination_number": 3.84, "oxygen_bond_angstrom": 1.533, "share_of_its_oxygens_on_Si": 0.39, "share_of_its_oxygens_on_Hf": 0.32}}, "Si_O_Si_bridges": 40, "oxygens_on_one_Si": 16, "O_O_bonds": 0}, "structure_from_the_learned_potentials": {"cell_angstrom": [10.5, 10.5, 30.0], "elements": "Si Si Si O Si O Si O O O O Si Si Si Si O O Si O Si Si O O Si O Si O O Si O O Si O Si O Si Si O Si Si Si O O O O O O O O Si O O O O Si O O O O O O O O O O O O O O O O O O Hf Hf O O O O O O O O O Hf O O O O O O O O Hf O O O Hf O Hf O O Hf O Hf Hf Hf O O O Hf O O Hf Hf O O Hf O O Hf Hf O O O Hf Hf O O Hf Hf O Hf O O O O Hf Hf O O Hf O O O O O P O O O P O P O O P O O O O P P O O O P O O O O P", "tags": "1011110001110111010111011010011010000100011100000101010010010000010101112111121121112221222121112212112211222222221122221121211112112121121212211111111111111111111111111111", "positions_angstrom": [[2.739, 6.454, 11.49], [4.583, 10.281, 6.055], [5.526, 6.23, 10.932], [0.756, 0.838, 10.619], [8.448, 7.387, 15.064], [8.359, 3.894, 10.01], [7.96, 3.932, 8.441], [3.571, 0.845, 5.297], [2.392, 4.998, 7.559], [2.307, 2.182, 12.194], [5.83, 7.026, 9.553], [8.407, 6.464, 12.049], [2.43, 1.911, 5.814], [2.794, 0.774, 11.497], [4.591, 3.315, 10.209], [3.175, 0.746, 9.908], [4.439, 0.126, 7.658], [1.898, 3.576, 11.435], [9.932, 1.533, 7.314], [9.306, 3.713, 11.324], [8.43, 0.883, 12.531], [4.294, 6.741, 11.865], [4.771, 2.489, 8.836], [4.269, 6.83, 17.96], [5.261, 4.743, 10.366], [3.667, 1.329, 8.46], [2.887, 6.49, 9.846], [2.744, 3.464, 5.386], [8.448, 7.494, 6.612], [8.533, 7.306, 13.426], [2.088, 9.941, 12.136], [3.612, 7.319, 6.342], [2.2, 5.043, 12.088], [7.721, 10.218, 5.874], [0.664, 5.128, 5.694], [2.115, 6.365, 8.391], [6.062, 6.389, 8.081], [8.824, 2.355, 12.08], [2.249, 4.91, 5.934], [8.604, 1.15, 8.167], [9.87, 1.815, 5.71], [2.983, 3.525, 10.224], [10.462, 9.084, 9.83], [9.041, 7.11, 10.655], [9.361, 3.34, 5.372], [0.924, 1.578, 5.245], [7.606, 2.42, 7.982], [9.434, 7.773, 7.89], [8.337, 8.736, 5.572], [9.962, 7.547, 9.389], [4.711, 6.505, 7.221], [5.393, 2.482, 11.37], [7.852, 10.403, 7.486], [6.832, 0.649, 12.352], [9.651, 4.77, 6.116], [9.295, 4.494, 7.689], [0.623, 6.48, 9.083], [6.132, 10.405, 5.528], [3.072, 6.178, 5.286], [9.089, 5.011, 12.251], [4.128, 8.732, 5.756], [7.008, 7.414, 7.306], [8.808, 6.131, 5.782], [6.715, 4.896, 8.07], [2.352, 7.602, 7.352], [1.728, 7.572, 12.25], [8.712, 0.802, 5.13], [4.308, 0.489, 12.224], [2.51, 1.845, 7.441], [8.983, 0.701, 9.647], [6.827, 6.286, 11.846], [0.366, 3.589, 10.929], [8.655, 1.61, 24.796], [2.069, 6.792, 20.706], [3.801, 10.392, 20.779], [1.72, 3.388, 18.923], [2.364, 1.072, 20.014], [8.625, 3.361, 22.842], [0.36, 3.36, 14.242], [9.083, 0.573, 14.012], [0.97, 8.596, 24.87], [2.265, 8.983, 20.321], [5.056, 5.26, 21.152], [7.524, 5.566, 20.389], [4.779, 5.098, 23.326], [8.658, 8.603, 24.806], [8.622, 10.35, 22.85], [10.249, 10.401, 19.149], [5.899, 3.352, 23.03], [3.409, 1.603, 24.808], [8.628, 6.861, 22.84], [9.526, 1.533, 21.174], [0.655, 6.855, 23.041], [8.841, 3.321, 20.695], [2.226, 4.923, 21.054], [5.641, 6.64, 18.837], [3.411, 8.594, 24.796], [7.369, 6.852, 24.422], [1.332, 8.478, 17.523], [10.035, 5.107, 23.327], [1.314, 5.308, 16.932], [4.765, 8.551, 21.284], [7.364, 3.356, 24.422], [3.376, 6.832, 22.848], [6.012, 7.106, 20.743], [8.864, 10.127, 20.467], [10.035, 8.602, 23.339], [3.37, 10.355, 22.851], [3.37, 3.343, 22.842], [3.409, 5.09, 24.802], [10.036, 1.604, 23.334], [0.968, 1.605, 24.864], [0.966, 5.104, 24.86], [7.366, 10.354, 24.43], [2.734, 4.085, 17.426], [6.842, 4.565, 17.642], [0.647, 3.354, 23.044], [2.12, 10.35, 24.44], [6.22, 8.6, 24.854], [0.648, 10.352, 23.056], [5.962, 4.362, 19.537], [2.912, 3.087, 20.483], [6.214, 5.103, 24.852], [9.848, 10.094, 16.079], [8.656, 5.111, 24.793], [9.13, 6.797, 20.644], [1.571, 9.992, 18.747], [4.377, 8.312, 17.248], [4.505, 1.699, 21.251], [2.118, 6.846, 24.433], [0.317, 6.858, 17.404], [9.988, 8.61, 21.263], [4.778, 1.604, 23.332], [5.652, 10.403, 16.75], [6.216, 1.609, 24.855], [0.353, 6.792, 19.557], [3.116, 6.734, 19.092], [4.787, 8.598, 23.329], [7.682, 10.27, 16.85], [5.894, 10.353, 23.046], [3.156, 0.032, 17.374], [2.119, 3.35, 24.431], [5.901, 6.848, 23.031], [9.881, 5.005, 21.267], [9.235, 10.175, 11.726], [7.784, 10.048, 18.715], [2.351, 2.8, 15.836], [10.1, 10.452, 10.452], [8.787, 6.181, 17.939], [8.931, 4.158, 16.415], [8.157, 1.796, 16.818], [10.337, 10.42, 14.717], [5.464, 2.102, 13.9], [7.964, 5.315, 16.987], [0.077, 2.339, 16.614], [7.563, 6.07, 15.704], [4.495, 9.849, 17.588], [0.411, 9.261, 13.813], [2.868, 8.68, 14.289], [7.019, 2.889, 20.212], [4.857, 9.976, 19.074], [1.925, 8.833, 13.202], [5.455, 1.481, 12.586], [1.007, 0.965, 14.759], [7.626, 8.244, 20.583], [9.909, 7.202, 15.662], [9.203, 2.811, 17.199], [4.219, 3.564, 18.991], [4.067, 5.589, 16.993], [9.345, 3.122, 18.655], [7.664, 8.671, 15.619], [0.974, 2.528, 15.267]]}, "structure_after_r2SCAN": {"cell_angstrom": [10.5, 10.5, 30.0], "elements": "Si Si Si O Si O Si O O O O Si Si Si Si O O Si O Si Si O O Si O Si O O Si O O Si O Si O Si Si O Si Si Si O O O O O O O O Si O O O O Si O O O O O O O O O O O O O O O O O O Hf Hf O O O O O O O O O Hf O O O O O O O O Hf O O O Hf O Hf O O Hf O Hf Hf Hf O O O Hf O O Hf Hf O O Hf O O Hf Hf O O O Hf Hf O O Hf Hf O Hf O O O O Hf Hf O O Hf O O O O O P O O O P O P O O P O O O O P P O O O P O O O O P", "tags": "1011110001110111010111011010011010000100011100000101010010010000010101112111121121112221222121112212112211222222221122221121211112112121121212211111111111111111111111111111", "positions_angstrom": [[2.794, 6.339, 11.448], [4.583, 10.281, 6.055], [5.579, 6.178, 10.943], [0.725, 0.771, 10.699], [8.84, 7.25, 14.9], [8.401, 3.849, 9.996], [7.96, 3.932, 8.441], [3.571, 0.845, 5.297], [2.392, 4.998, 7.559], [2.443, 2.058, 12.156], [5.849, 6.992, 9.565], [8.471, 6.393, 11.984], [2.43, 1.911, 5.814], [2.962, 0.668, 11.491], [4.618, 3.274, 10.234], [3.216, 0.691, 9.887], [4.439, 0.126, 7.658], [1.929, 3.475, 11.498], [9.932, 1.533, 7.314], [9.368, 3.641, 11.297], [8.487, 0.822, 12.529], [4.329, 6.681, 11.841], [4.771, 2.489, 8.836], [4.816, 6.512, 17.41], [5.32, 4.686, 10.389], [3.667, 1.329, 8.46], [2.93, 6.403, 9.808], [2.744, 3.464, 5.386], [8.448, 7.494, 6.612], [8.724, 7.306, 13.272], [2.284, 9.764, 11.934], [3.612, 7.319, 6.342], [2.279, 4.953, 12.097], [7.721, 10.218, 5.874], [0.664, 5.128, 5.694], [2.115, 6.365, 8.391], [6.062, 6.389, 8.081], [8.875, 2.289, 12.058], [2.249, 4.91, 5.934], [8.604, 1.15, 8.167], [9.87, 1.815, 5.71], [3.014, 3.466, 10.261], [10.459, 9.055, 9.807], [9.023, 7.026, 10.566], [9.361, 3.34, 5.372], [0.924, 1.578, 5.245], [7.606, 2.42, 7.982], [9.434, 7.773, 7.89], [8.337, 8.736, 5.572], [9.97, 7.529, 9.372], [4.711, 6.505, 7.221], [5.467, 2.389, 11.328], [7.852, 10.403, 7.486], [6.886, 0.632, 12.471], [9.651, 4.77, 6.116], [9.295, 4.494, 7.689], [0.64, 6.477, 9.077], [6.132, 10.405, 5.528], [3.072, 6.178, 5.286], [9.147, 4.944, 12.212], [4.128, 8.732, 5.756], [7.008, 7.414, 7.306], [8.808, 6.131, 5.782], [6.715, 4.896, 8.07], [2.352, 7.602, 7.352], [1.743, 7.451, 12.104], [8.712, 0.802, 5.13], [4.434, 0.416, 12.255], [2.51, 1.845, 7.441], [8.998, 0.688, 9.627], [6.882, 6.231, 11.85], [0.425, 3.506, 10.895], [9.121, 1.2, 24.287], [2.674, 6.367, 20.201], [4.234, 9.974, 20.274], [2.299, 2.949, 18.254], [2.777, 0.662, 19.506], [9.091, 2.951, 22.332], [0.768, 3.278, 13.746], [9.234, 0.459, 13.95], [1.436, 8.186, 24.36], [2.718, 8.58, 19.775], [5.488, 4.887, 20.639], [7.981, 5.157, 19.952], [5.245, 4.688, 22.816], [9.124, 8.192, 24.296], [9.088, 9.939, 22.34], [10.629, 9.86, 18.639], [6.365, 2.942, 22.52], [3.875, 1.193, 24.298], [9.094, 6.45, 22.331], [10.061, 1.146, 20.67], [1.121, 6.445, 22.531], [9.33, 2.928, 20.241], [2.692, 4.476, 20.457], [6.165, 6.383, 18.323], [3.876, 8.183, 24.287], [7.835, 6.441, 23.913], [1.875, 8.098, 17.007], [10.501, 4.696, 22.818], [1.901, 4.98, 16.415], [5.214, 8.136, 20.767], [7.829, 2.946, 23.913], [3.842, 6.422, 22.338], [6.521, 6.732, 20.237], [9.319, 9.738, 20.062], [10.501, 8.191, 22.829], [3.835, 9.945, 22.342], [3.836, 2.933, 22.333], [3.874, 4.679, 24.293], [10.501, 1.194, 22.825], [1.434, 1.194, 24.355], [1.431, 4.694, 24.35], [7.832, 9.943, 23.921], [3.348, 3.754, 16.839], [7.351, 4.268, 17.29], [1.113, 2.944, 22.534], [2.586, 9.94, 23.93], [6.685, 8.189, 24.344], [1.114, 9.941, 22.547], [6.463, 3.931, 19.135], [3.399, 2.66, 19.88], [6.68, 4.692, 24.342], [10.308, 10.027, 15.907], [9.121, 4.7, 24.283], [9.642, 6.393, 20.079], [1.988, 9.62, 18.242], [4.871, 8.001, 16.675], [4.954, 1.291, 20.711], [2.584, 6.436, 23.923], [0.885, 6.488, 16.988], [10.458, 8.173, 20.774], [5.244, 1.193, 22.822], [6.067, 10.193, 16.288], [6.682, 1.199, 24.346], [0.929, 6.388, 19.086], [3.646, 6.341, 18.525], [5.252, 8.187, 22.82], [8.065, 10.204, 16.639], [6.36, 9.943, 22.536], [3.57, -0.299, 16.83], [2.585, 2.94, 23.921], [6.367, 6.438, 22.522], [10.366, 4.618, 20.754], [9.153, 10.084, 11.66], [8.05, 10.048, 18.494], [2.794, 2.554, 15.214], [10.08, 10.406, 10.448], [9.259, 5.97, 17.665], [9.418, 4.072, 16.023], [8.6, 1.712, 16.432], [10.581, 10.326, 14.49], [5.467, 2.181, 13.876], [8.408, 5.14, 16.696], [0.518, 2.249, 16.099], [7.916, 5.952, 15.49], [4.908, 9.531, 17.06], [0.512, 9.15, 13.539], [2.958, 8.534, 14.115], [7.53, 2.446, 19.723], [5.245, 9.6, 18.551], [2.025, 8.698, 13.026], [5.522, 1.475, 12.611], [1.243, 0.843, 14.26], [8.126, 7.863, 20.022], [10.327, 6.919, 15.33], [9.684, 2.701, 16.767], [4.758, 3.186, 18.434], [4.672, 5.277, 16.417], [9.917, 2.952, 18.217], [8.174, 8.532, 15.559], [1.374, 2.402, 14.754]]}, "run_times": ["melt and quench of 2 cells with the learned potential PET-MAD, 64 runs (172 atoms): 2,562 to 6,478 s each on 4 vCPUs (AMD EPYC, Intel Xeon).", "r²SCAN relaxation, 127 runs (172 atoms): 106 to 929 s each on 16 vCPUs (AMD EPYC, Intel Xeon).", "HSE06 single point, 4 runs (172 atoms): 365 to 768 s each on 16 vCPUs (AMD EPYC, Intel Xeon)."]}